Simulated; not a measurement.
{"formula": "CsCeCr2O8", "space_group": "C2/m", "property": "a calculation that gave no result", "of": {"calculation": "magnetocrystalline anisotropy", "settings": {"functional": "r2SCAN", "self-consistent": false}}, "method": {"name": "magnetocrystalline anisotropy, for the crystal as relaxed in r²SCAN+U (U = 1 eV on Ce and 1 eV on Cr)", "program": "dft"}, "notes": ["The remaining notes are on the crystal's structure and ground state.", "In our tests on UO₂, CeO₂ and CeF₃, the gap in r²SCAN+U was about 1 to 3 eV too narrow (against the measured gaps in Chen and Kaltsoyannis, J. Phys. Chem. C 126, 11426, 2022; Lukens et al., Chemical Science, 2023; and Itoh et al., Journal of Luminescence, 2009).", "r²SCAN+U can choose the wrong magnetic order, or give one to a crystal that really has none."], "caution": "The crystal's structure or ground state is in some doubt; see the notes after the results.", "structure": {"cell": {"a": 9.247, "b": 5.903, "c": 8.916, "beta": 95.28}, "sites": [["Cs", "2a", 0, 0, 0], ["Ce", "2c", 0, 0, 0.5], ["Cr", "4i", 0.3843, 0, 0.7123], ["O", "4i", 0.253, 0, 0.5745], ["O", "4i", 0.3214, 0, 0.8736], ["O", "8j", 0.0155, 0.2698, 0.3036]], "relaxed_in": "r²SCAN+U (U = 1 eV on Ce and 1 eV on Cr)", "starting_structure": "a calculated one from the Alexandria database"}, "ground_state": {"method": "r²SCAN+U", "program": "dft", "energy_above_hull_meV_per_atom": 50, "magnetic_order": "ferromagnetic", "kind_of_order_is_decided_in_this_method": false}, "notes_on_the_results": {"notes": ["The anisotropy is not settled, since r²SCAN loses the gap that the crystal has in its ground state; and since the spins' response to spin–orbit coupling could not be solved in second variation. The finest k-mesh has 196 points, with a smearing of 0.1 eV.", "The remaining notes are on the crystal's structure and ground state.", "The magnetic order is undecided, since the lowest states are too close to rank with confidence."]}, "run_times": {"this_calculation": ["r²SCAN single point with force-theorem magnetic anisotropy, stopped by an error (12 atoms, 75 k-points, spin-polarised): 2.1 min on 16 vCPUs (Intel Xeon).", "r²SCAN single point, 2 runs (12 atoms, spin-polarised): 23 s (75 k-points) and 78 s (196 k-points) on 16 vCPUs (Intel Xeon).", "pymatgen, Ewald sums of magnetic dipoles: 1 s on 4 vCPUs (AMD EPYC).", "Together these used 61 vCPU-minutes."]}}